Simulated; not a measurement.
{"formula": "CoCrSe2", "space_group": "Pmm2", "property": "a calculation that gave no result", "of": {"calculation": "small strains"}, "method": {"name": "small strains, for the crystal as relaxed in r²SCAN+rVV10", "program": "The DFT code for the ground state"}, "notes": ["The remaining notes are on the crystal's structure and ground state.", "Without a U, r²SCAN+rVV10 can turn an insulating sulfide or selenide with moments into a metal, as r²SCAN did GaV₄S₈ in our tests, though most such metals had no gap in HSE06 either.", "r²SCAN+rVV10 can give a metal moments that are too large, or that the real one lacks, and can choose the wrong order.", "r²SCAN puts the magnetic metals Cr, Fe and Co too low in energy beside many of their compounds, so this crystal's energy above the hull may be too high."], "structure": {"cell": {"a": 3.852, "b": 3.874, "c": 5.521}, "sites": [["Co", "1a", 0, 0, 0], ["Cr", "1d", 0.5, 0.5, 0.0043], ["Se", "1b", 0, 0.5, 0.7425], ["Se", "1c", 0.5, 0, 0.264]], "relaxed_in": "r²SCAN+rVV10", "starting_structure": "a calculated one from the Alexandria database"}, "ground_state": {"method": "r²SCAN+rVV10", "program": "dft", "energy_above_hull_meV_per_atom": 179, "magnetic_order": "antiferromagnetic"}, "notes_on_the_results": {"notes": ["A strained cell's electrons did not reach self-consistency.", "The remaining notes are on the crystal's structure and ground state.", "The crystal's structure is within 0.1 Å of space group P-4m2.", "The crystal's relaxation began in space group Pm with 4 atoms in the primitive cell, and ended within 0.03 Å of the higher symmetry of space group Pmm2."]}, "run_times": {"this_calculation": ["r²SCAN+rVV10 relaxation in a fixed cell for the elastic constants, with its SCF unconverged, 4 runs (8 atoms, 1,944 k-points, spin-polarised): from 9.0 min to 25 min (1 step) on 16 vCPUs (AMD EPYC), summing to 68 min."]}}